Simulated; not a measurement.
{"formula": "RuO(SO4)", "space_group": "C2/c", "property": "electric field gradients and quadrupole couplings", "method": {"name": "r²SCAN", "program": "dft", "known_error": "In our tests on 74 crystals, none a known magnet or with a U, 83 quadrupole couplings lay typically 10% from the measured ones, but small ones can be far off, and in four salts with nearly degenerate d orbitals Fe's Mössbauer splittings were mostly 1.6 to 3 times too large."}, "notes": ["The gradients are for atoms at rest. Vzz is the tensor's principal value of largest size. A coupling is the size of eQVzz/h, for the isotope's tabulated quadrupole moment Q (Stone, IAEA, INDC(NDS)-0833, 2021). A site's number counts its element's sites in the structure's order.", "The gradients are those of the magnetic state, whose order, uneven filling of the orbitals or slight distortion can give a site a gradient or an asymmetry that the structure's symmetry forbids. Where it makes a site's atoms differ, the largest is given. An NQR line leaves out the hyperfine field of that order, which would split it.", "The remaining notes are on the crystal's structure and ground state.", "r²SCAN can choose the wrong magnetic order, or give one to a crystal that really has none."], "caution": "Some of these results are doubtful; see the notes after them.", "values": {"sites": {"Ru": {"Vzz_1e21_V_per_m2": 5.84, "asymmetry": 0.97, "isotope": "101Ru", "quadrupole_coupling_size_MHz": 65.0, "highest_NQR_line_MHz": 17.3}, "S": {"Vzz_1e21_V_per_m2": -1.53, "asymmetry": 0.48, "isotope": "33S", "quadrupole_coupling_size_MHz": 2.57, "highest_NQR_line_MHz": 1.33}, "O1": {"Vzz_1e21_V_per_m2": 3.64, "asymmetry": 0.33, "Vzz_axis": "along c", "isotope": "17O", "quadrupole_coupling_size_MHz": 2.26, "highest_NQR_line_MHz": 0.663}, "O2": {"Vzz_1e21_V_per_m2": 15.3, "asymmetry": 0.29, "Vzz_axis": "towards a neighbouring S", "isotope": "17O", "quadrupole_coupling_size_MHz": 9.45, "highest_NQR_line_MHz": 2.79}, "O3": {"Vzz_1e21_V_per_m2": 15.3, "asymmetry": 0.34, "Vzz_axis": "towards a neighbouring S", "isotope": "17O", "quadrupole_coupling_size_MHz": 9.48, "highest_NQR_line_MHz": 2.78}}}, "structure": {"cell": {"a": 7.299, "b": 7.083, "c": 7.156, "beta": 119.5}, "sites": [["Ru", "4a", 0, 0, 0], ["S", "4e", 0, 0.3949, 0.25], ["O", "4e", 0, 0.9433, 0.25], ["O", "8f", 0.0139, 0.2803, 0.4292], ["O", "8f", 0.1807, 0.4734, 0.8326]], "relaxed_in": "r²SCAN", "starting_structure": "a calculated one from the Alexandria database"}, "ground_state": {"method": "r²SCAN", "program": "dft", "energy_above_hull_meV_per_atom": 9, "magnetic_order": "antiferromagnetic"}, "notes_on_the_results": {"notes": ["By Löwdin's projections, O1's p orbital along the axis of Vzz holds 1.52 electrons, and the two across it 1.61 each on average; O2's p orbital along the axis of Vzz holds 1.42 electrons, and the two across it 1.78 each on average; O3's p orbital along the axis of Vzz holds 1.41 electrons, and the two across it 1.77 each on average. These counts move charge from anions to cations, so they compare only between sites with like neighbours, and to about 0.03 electron. In our tests such counts followed large changes of a gradient, but not always those of about 10%.", "Where the asymmetry is near 1, Vzz's sign and axis say little.", "The remaining notes are on the crystal's structure and ground state.", "The crystal lies 9 meV per atom above another structure of this formula, one from our own calculations in space group C2/c too but with its atoms arranged differently.", "Without a U, the gap in r²SCAN of a compound with moments on an open d shell can be several times too narrow.", "The ground state leaves out spin–orbit coupling, which is strong on Ru, and can change or remove the moments, and with them the order and any gap."]}, "run_times": {"this_property": ["r²SCAN single point with electric field gradients (28 atoms, 120 k-points, spin-polarised): 23 s on 16 vCPUs (AMD EPYC).", "r²SCAN single point (28 atoms, 120 k-points, spin-polarised): 31 s on 16 vCPUs (AMD EPYC).", "Together these used 14 vCPU-minutes."]}}